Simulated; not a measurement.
{"formula": "KGdP2O7·2H2O", "space_group": "P2_1/c", "property": "band gap", "method": {"name": "HSE06, without phonons or spin–orbit coupling", "program": "dft", "known_error": "In our tests on 19 crystals other than halides to which it gave over 6 eV, HSE06 missed the measured gap, mostly an edge of absorption, by 0.65 eV on average, and was usually too narrow."}, "notes": ["HSE06 with spin–orbit coupling isn't set up here for magnets.", "Coordinates of k are in the reciprocal axes of the conventional cell.", "The remaining notes are on the crystal's structure and ground state.", "r²SCAN can choose the wrong magnetic order, or give one to a crystal that really has none."], "caution": "The crystal's structure or ground state is in some doubt; see the notes after the results.", "structure": {"cell": {"a": 7.76, "b": 10.511, "c": 10.23, "beta": 93}, "sites": [["K", "4e", 0.2485, 0.2213, 0.3485], ["Gd", "4e", 0.2482, 0.6187, 0.1685], ["H", "4e", 0.0366, 0.1918, 0.0422], ["H", "4e", 0.0778, 0.0776, 0.1321], ["H", "4e", 0.2089, 0.4923, 0.456], ["H", "4e", 0.3436, 0.605, 0.4576], ["P", "4e", 0.1082, 0.6044, 0.8331], ["P", "4e", 0.4686, 0.654, 0.8765], ["O", "4e", -0.011, 0.5142, 0.2121], ["O", "4e", 0.0854, 0.7121, 0.735], ["O", "4e", 0.075, 0.646, 0.9719], ["O", "4e", 0.1223, 0.1251, 0.0589], ["O", "4e", 0.2741, 0.5495, 0.4009], ["O", "4e", 0.3091, 0.5587, 0.8339], ["O", "4e", 0.3691, 0.076, 0.635], ["O", "4e", 0.4394, 0.6955, 0.016], ["O", "4e", 0.4586, 0.7354, 0.2816]], "relaxed_in": "r²SCAN", "starting_structure": "a calculated one from the Materials Project"}, "values": {"band_gap_eV": 6.83, "gap_type": "direct", "valence_top_at": "Γ", "conduction_bottom_at": "Γ", "least_direct_gap_eV": 6.83, "band_gap_with_spin_orbit_eV": null}, "ground_state": {"method": "r²SCAN", "program": "dft", "energy_above_hull_meV_per_atom": 21, "band_gap_eV": 5.07, "magnetic_order": "ferromagnetic", "kind_of_order_is_decided_in_this_method": false}, "notes_on_the_results": {"notes": ["Both edges belong to the majority spin.", "The valence bands are as high at the zone-boundary point k = (0.5, 0, 0), to within 0.01 eV.", "The remaining notes are on the crystal's structure and ground state.", "Learned potentials relaxed some other structures of this formula and put them higher, and DFT didn't calculate them, so one may still be lower.", "The magnetic order is undecided, since the lowest states are too close to rank with confidence."]}, "run_times": {"this_property": ["HSE06 single point with band energies (68 atoms, 8 k-points, bands at 4 k-points, spin-polarised): 2.4 min on 32 vCPUs (Intel Xeon)."]}}